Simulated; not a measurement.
{"step": "Ir(cod)(Cp)* → Ir(cod)* + (Cp)*", "covered_by": "NH*, 9 in the cell, or 5.6 a nm²", "abbreviations": {"cod": "1,5-cyclooctadiene, C8H12", "Cp": "cyclopentadienyl, C5H5"}, "face": "Ir(111)", "about": "Part of a network of reactions for the thermal atomic layer deposition of Ir on itself. The slab was cut from the crystal at rev-vdW-DF2's lattice (a = 3.859 Å), and is 11.1 Å thick, with its lowest 67% of atoms held. In rev-vdW-DF2's tests of this slab with Cl, CO and an adatom, a finer k-mesh than the energies' moved an energy of adsorption by up to 0.02 eV (1.0%), a wider cell (where the site was the same) by 0.05 eV (2.3%), and more held layers by 0.06 eV (2.9%), where the percentages are of those energies' mean size.", "method": "Plane-wave PAW DFT in our DFT code. rev-vdW-DF2 made the structures and vibrations, from starts that learned potentials proposed, and r²SCAN+rVV10, optB88-vdW and RPBE are single points on those structures. optB88-vdW is close kin to rev-vdW-DF2, so their agreement shows little. RPBE has no dispersion, so it binds large fragments too weakly, to the slab and to each other. A star marks what is adsorbed. Energies are electronic, with no zero-point energy unless they say so. PET-MAD ran with D3 dispersion. The slab is Ir150, with its lowest 100 atoms held, in a cell of 1.61 nm² by 32.5 Å, with a dipole correction. Its k-mesh is 2×2 shifted for structures and 3×3 shifted for energies, which are extrapolated from a Gaussian smearing of 0.2 eV. Each energy had a search for lower electronic states. rev-vdW-DF2's also tested for a magnet, and the other methods have spin only where it found one. In a bond or a structure the slab's atoms are marked (s) and the layer's (l), and z is from the slab's highest atom under the layer alone. Atoms count as bonded within 1.22 times the sum of their covalent radii plus 0.1 Å, and hollows of different stacking aren't told apart. Wavenumbers are with the slab held still, so by the reduced mass the stretch of a bond to one of its atoms is too low, by up to about half where that atom is much the lighter. The layer is held still too, so the stretch of a heavy atom's bond to one of its light atoms can be several times too low. The layer's copies are spectators, and whatever the equation names is added to them. Every structure has that same count, which stay whole on the slab but are arranged anew, and its energy is taken against the layer alone, as its own search arranged it, which needn't be the lowest way. What is added can squeeze the spectators into the rest of a small cell, which can cost more than on a wide face at this coverage. Only a metal atom that is added, bare or in a complex, may bond to spectators, and not if one of its ligands is their like. Any other bond to one counts as another species, and so as another step. Whether such a layer would form, or last at a process's temperature, isn't tested here. Each reactant and product is at its lowest found, in a cell of its own with the whole layer. But Ir(cod)(Cp)* was sought by landing the free molecule, so a lower form may lie behind a barrier. A path may pass through such a form, and the values still count from the given one.", "the_layer_alone_in_rev-vdW-DF2": {"copies_by_their_bonds": {"N to 3 Ir": 9}}, "search": "The learned potential PET-MAD began 32 scans, tried tops in 96 further arrangements of the spectators, and refined the lowest. DFT tried 3 of its lowest paths, and a lower one may exist. Moves between sites, of the spectators too, are taken to be faster than the step.", "known_errors": ["Against 15 barriers of small molecules on Ru, Rh, Ir and NiAl, derived from measurements (three are those of functionals that match molecular beams, one of them RPBE), the mean absolute error was 0.41 eV (46% of the mean size) in rev-vdW-DF2, 0.50 (55%) in r²SCAN+rVV10, 0.35 (39%) in optB88-vdW and 0.16 (18%) in RPBE. On average rev-vdW-DF2 put the 7 from the gas 0.56 eV (77%) too low, the 5 splittings on the surface 0.29 eV (31%) too low and the 3 recombinations 0.28 eV (22%) too high. In rev-vdW-DF2, 29 differences between them of over 0.2 eV (0.87 on average) were 58% off, and 86% had the right sign. So rev-vdW-DF2 missed our pass mark (0.2 eV and 25%, with differences under 50% off and 85% right in sign). RPBE met it. Trends between faces are barely tested. No measured case had a halogen, a precursor or a large ligand, or was on Mo or a silicide.", "In all 26 whole reactions that were checked against tabulated enthalpies (of metal halides, carbonyls and RuO₄), all four methods put the way from the gaseous precursor to the film too far uphill, by a mean 1.6 to 1.9 eV a molecule (47% to 57% of the mean size). Their spread doesn't show this error, and how it's shared among the steps is unknown.", "That check is of clean faces. Among spectators only two values were checked, water's binding among O on Ru and CO's barrier to burning among O on Rh (with 0.44 of a layer, against the measured 0.5), and the mean absolute error was 0.18 eV (20% of the mean size) in rev-vdW-DF2, 0.33 (37%) in r²SCAN+rVV10, 0.18 (21%) in optB88-vdW and 0.27 (30%) in RPBE. These are too few for a pass.", "A lower arrangement may exist. A fragment that is no step's reactant has seldom had such a start.", "Of 161 random states and tops on covered faces, a search twice as long from another seed found one lower by over 0.1 eV for 29 (18%), by 1.12 eV at most, and only a higher one for 25. It found one for 1 of the 2 that had none.", "In 14 random cases with no spin in the narrower cells, VASP's r²SCAN+rVV10 gave the saddles' heights over their two ends within 0.008 eV of this program's on average (1.0% of their mean size), and 0.04 eV at worst."], "outcome": "The top is a saddle that was converged on DFT's forces, with a negative curvature along its mode. DFT relaxations from its two sides gave the structures before and after it. Those could stop at 0.05 eV/Å, so either may be a shelf and no true minimum. The saddle's mode hardly changes the reacting Ir–C distance, so it's mainly another motion, such as a turn, a slide or an approach to the slab.", "top_above_the_reactants_eV": {"covered": {"rev-vdW-DF2": 1.74, "r²SCAN+rVV10": 1.63, "optB88-vdW": 1.73, "RPBE": 2.59, "range": "0.96 eV, 50% of their mean size (0.11 eV without RPBE)"}, "clean": {"optB88-vdW": 1.03, "RPBE": 1.25}}, "top_above_the_free_molecule_eV": {"covered": {"r²SCAN+rVV10": 0.36, "optB88-vdW": 0.5, "RPBE": 2.84, "signs": "agree"}, "clean": {"r²SCAN+rVV10": -0.48, "optB88-vdW": -0.26, "RPBE": 1.75}}, "rise_of_the_top_from_the_clean_face_eV": {"r²SCAN+rVV10": 0.84, "optB88-vdW": 0.76, "RPBE": 1.09, "signs": "agree"}, "rates": {"about": "By transition-state theory, at kT/h over the highest in free energy of the top and the two sides, with no tunnelling, diffusion or count of equivalent paths. Where two fragments meet, a constant is per site, and is to be multiplied by both coverages. The adsorbate's atoms vibrate harmonically on a rigid slab, with imaginary modes and those under 50 cm⁻¹ raised to that, which understates the entropy of what is loosely bound. They leave out the layer's own vibrations and the entropy of its arrangements. The products apart have no energy here, so no rise to them is counted.", "°C": [200, 300, 400], "forward": {"rev-vdW-DF2_zero_point_change_to_the_top_eV": -0.15, "rev-vdW-DF2_prefactor_over_the_top_at_300_°C_per_s": "4.8e+12", "log10_rate_constant_per_s": {"rev-vdW-DF2": [-4.4, -1.4, 0.8], "r²SCAN+rVV10": [-3.2, -0.4, 1.6], "optB88-vdW": [-4.3, -1.3, 0.9], "RPBE": [-13.4, -8.8, -5.5], "range": [10.2, 8.4, 7.1], "range_without_RPBE": [1.2, 1.0, 0.8]}}, "from_the_gas": {"about": "Of an ideal gas that is trapped at every collision, and then either leaves or takes this step, on 15 sites a nm². It assumes a free way to where the path begins, which may be a ready hole in the layer, so the real chance may be orders of magnitude lower.", "collisions_per_site_and_s_at_10_Pa": [4200.0, 3800.0, 3500.0], "log10_chance_per_collision_if_the_way_in_is_free": {"rev-vdW-DF2": [-12.0, -10.7, -9.7], "r²SCAN+rVV10": [-8.2, -7.6, -7.1], "optB88-vdW": [-9.7, -8.8, -8.1], "RPBE": [-34.7, -29.4, -25.7], "range": [26.5, 21.8, 18.6], "range_without_RPBE": [3.8, 3.1, 2.6]}}}, "in_rev-vdW-DF2": {"apart": {"Ir(cod)(Cp)*": "it lies clear of the slab"}, "along_the_path": {"before": {"eV_against_the_top_on_the_structures_mesh": -1.31, "parting_Ir1–C24_Å": 2.19, "bonded": "C to 1 Ir; H to 1 Ir"}, "top": {"eV_against_the_top_on_the_structures_mesh": 0.0, "parting_Ir1–C24_Å": 2.27, "bonded": "C to 1 Ir; H to 1 Ir"}, "after": {"eV_against_the_top_on_the_structures_mesh": -2.12, "parting_Ir1–C24_Å": 4.04, "bonded": "Ir to 3 Ir; C to 1 Ir"}}, "at_the_top": {"bonds_to_the_slab_Å": {"C26–Ir(s)": [2.27], "H27–Ir(s)": [1.91]}, "own_bonds_Å": {"Ir1–C2": 2.17, "Ir1–C4": 2.12, "C2–C4": 1.42, "C4–C6": 1.52, "C6–C9": 1.54, "Ir1–C12": 2.09, "C9–C12": 1.51, "Ir1–C14": 2.1, "C12–C14": 1.45, "C14–C16": 1.52, "C2–C19": 1.51, "C16–C19": 1.54, "Ir1–C24": 2.27, "C22–C24": 1.44, "Ir1–C26": 2.27, "C24–C26": 1.46, "C26–H27": 1.19, "C26–C28": 1.43, "C22–C30": 1.39, "C28–C30": 1.42}, "bader_charge_e": -0.05, "bader_charges_e": {"Ir1": 0.44, "C2": -0.1, "C4": -0.07, "C6": 0.05, "C9": 0.06, "C12": -0.05, "C14": -0.07, "C16": 0.05, "C19": 0.03, "C22": -0.05, "C24": -0.14, "C26": -0.26, "C28": -0.06, "C30": -0.06}, "work_function_eV": {"the_layer_alone": 3.59, "with_it": 3.44}, "wavenumbers_cm-1": "59i 27 38 44 56 70 77 90 131 167 173 178 217 237 244 314 321 387 393 459 500 524 566 573 588 673 683 705 734 760 772 786 796 806 807 817 853 860 866 873 881 909 942 959 971 985 994 1003 1028 1034 1052 1075 1095 1142 1155 1162 1182 1191 1209 1220 1271 1272 1280 1306 1310 1313 1343 1345 1376 1396 1405 1425 1428 1431 1439 1456 1932 2859 2889 2894 2929 2948 2956 2959 2977 2983 2993 2999 3009 3095 3111 3118 3126", "to_the_nearest_spectators_Å": ["H17–H(l) 2.17", "H25–N(l) 2.30", "H27–N(l) 2.47"]}}, "notes": ["Ir(cod)(Cp)* is bound differently on the clean face (C to 1 Ir), so the two faces' values are of unlike states.", "On the clean face, the saddle's mode hardly changes the reacting Ir–C distance, so it's mainly another motion, such as a turn, a slide or an approach to the slab.", "In RPBE the reactant lies above the free molecule at this structure, so barriers and rates from that state mean little there."], "run_times": ["a search for a fragment's layers with the learned potential PET-MAD (200 atoms): 5,851 s on 16 vCPUs (AMD EPYC).", "anneals by molecular dynamics, and relaxations with a learned potential, and not DFT (168 atoms): 184 s on one shared H100.", "relaxations with a learned potential, and not DFT (168 atoms): 2 s on one shared H100.", "rev-vdW-DF2 relaxation of a slab in our DFT code, 5 runs (168 atoms): 226 to 541 s each on 16 vCPUs (AMD EPYC, Intel Xeon).", "a run of our DFT code that needed more memory, 3 runs (168 to 199 atoms): 299 to 419 s each on 16 vCPUs (AMD EPYC, Intel Xeon).", "rev-vdW-DF2 single point on a slab in our DFT code, with a search for lower electronic states, 3 runs (168 to 199 atoms): 1,034 to 1,615 s each on 32 vCPUs (AMD EPYC, Intel Xeon).", "a search for a fragment's poses with the learned potential PET-MAD (181 atoms): 1,373 s on 16 vCPUs (AMD EPYC).", "a search for a step's saddles with the learned potential PET-MAD, 2 runs (181 to 199 atoms): 4,639 to 9,036 s each on 16 vCPUs (AMD EPYC, Intel Xeon).", "a search for a fragment's poses among spectators with the learned potential PET-MAD (199 atoms): 1,009 s on 16 vCPUs (Intel Xeon).", "rev-vdW-DF2 search for a saddle and its ends in our DFT code, with the learned potential PET-MAD choosing the steps (199 atoms): 7,573 s on 16 vCPUs (AMD EPYC).", "r²SCAN+rVV10 single point on a slab in our DFT code, with a search for lower electronic states, 2 runs (168 to 199 atoms): 865 to 1,221 s each on 16 vCPUs (AMD EPYC, Intel Xeon).", "optB88-vdW single point on a slab in our DFT code, with a search for lower electronic states, 2 runs (168 to 199 atoms): 286 to 313 s each on 16 vCPUs (AMD EPYC).", "RPBE single point on a slab in our DFT code, with a search for lower electronic states, 2 runs (168 to 199 atoms): 285 to 441 s each on 16 vCPUs (AMD EPYC, Intel Xeon).", "rev-vdW-DF2 single point on a slab in our DFT code, with a search for lower electronic states (168 atoms): 105 s on 16 vCPUs (AMD EPYC).", "rev-vdW-DF2 force constants of an adsorbate by finite differences in our DFT code, 6 runs (199 atoms): 1,729 to 4,823 s each on 16 vCPUs (AMD EPYC, Intel Xeon)."]}